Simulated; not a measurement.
{"formula": "PtGe2", "space_group": "Pnnm", "property": "barrier to an atom's migration", "of": {"atom": "Ge", "mechanism": "interstitial", "path": "the easiest"}, "method": {"name": "r²SCAN in a supercell, on paths from nudged elastic bands in the learned potential PET-MAD", "program": "The DFT code, with UPET 0.3.1 and ASE 3.30 for the paths"}, "notes": ["The barrier is the least energy, above the lowest form of one isolated interstitial, at which the hops that were found join into an endless path. The energy to make the interstitial, its binding to other defects, and zero-point motion are left out.", "The supercell has 48 atoms and repeats every 10.3 Å, with the crystal's lattice held. The interstitial is neutral, since the crystal is a metal.", "The potential's own figures, the hops' lengths and the size corrections come from structures that the learned potential PET-MAD relaxed and DFT didn't. The potential was trained on r²SCAN.", "Each energy has its own size correction, for the strain between the defect and its periodic copies, which the potential finds in a cell of 288 atoms.", "The search follows a limited number of forms and hops, and can miss a lower path.", "Fixed settings of the search for hops, unless a run says otherwise: BFGS relaxes the defect's forms to 0.015 eV/Å or for 150 steps, whichever comes first. Each hop is first relaxed halfway along, in up to 5 of the roomiest ways past the atoms in between. Only hops that may bear on a barrier, and a few more, get a band, by one of those ways. Another way gets one only if its middle lies below that band's top, so a lower way can be missed. A band starts with 5 to 9 images between its ends, and has springs of 1 eV/Å² and the improved tangent. FIRE moves it to 0.3 eV/Å or for 25 steps, and then, with its top image climbing and looser limits for the others, to 0.04 eV/Å or for 80 steps. A band that passes a resting place is split there. A top image that hasn't settled is then moved on its own, by BFGS. A hop is given up if its ends relax to other places, if over 0.12 eV/Å is left on its top image, or if an atom jumps over 2.2 Å between images. In a larger cell BFGS relaxes each form and saddle to 0.01 eV/Å or for 110 steps, with a saddle kept from moving along its band. Any band still running 120 minutes into the search is stopped, and so is any relaxation at 180 minutes.", "Fixed settings of DFT's correction of a hop: it takes up to 10 quasi-Newton steps, which start from the potential's force constants and move no atom over 0.2 Å. They end once the next is predicted to change the energy by under 0.02 eV, or 0.06 after the last that is allowed, and that change is added. A saddle whose first forces reach 0.15 eV/Å (rms) is also tested by a step off it, if any step is left.", "The values leave out spin–orbit coupling."], "caution": "Some of these results are doubtful; see the notes after them.", "values": {"barrier_eV": 0.25, "path_crosses_the_crystal": "along c", "hops_calculated_in_DFT": [{"between": "form A and form B", "atoms_move_by_Å": [1.56, 1.18], "saddle_above_the_lowest_form_eV": 0.25}], "energy_above_the_lowest_form_eV": {"form A": 0.0, "form B": 0.22}, "neighbours_of_the_atom_that_moves_farthest": {"at_the_limiting_saddle": "3 Ge at 2.41 to 2.50 Å and 2 Pt at 2.60 Å", "nearest_other_atom_there": "Ge at 2.85 Å"}, "size_correction_in_the_barrier_eV": -0.01, "by_the_learned_potential_alone": {"barrier_eV": 0.35, "energies_along_the_limiting_hop_without_size_correction_eV": [0.0, 0.15, 0.35, 0.28, 0.24, 0.26, 0.3, 0.33, 0.33], "limiting_hop_bows_by_Å": 0.3}}, "structure": {"cell": {"a": 5.763, "b": 6.227, "c": 2.962}, "sites": [["Pt", "2a", 0, 0, 0], ["Ge", "4g", 0.168, 0.3732, 0]], "relaxed_in": "r²SCAN", "starting_structure": "a measured one from the Crystallography Open Database"}, "ground_state": {"method": "r²SCAN", "program": "dft", "energy_above_hull_meV_per_atom": 16, "magnetic_order": "none"}, "notes_on_the_results": {"notes": ["As the potential relaxes it, without DFT, the interstitial can rest in several forms. Form A is a pair of Ge atoms 2.46 Å apart, in place of one on a site of Ge. Form B, which is 0.25 eV higher, is at (0.40, 0.14, 0.00), with 5 Ge at 2.42 to 2.54 Å and 3 Pt at 2.51 to 2.77 Å. Form C, which is 0.36 eV higher, is a pair of Ge atoms 2.48 Å apart, in place of one on a site of Ge.", "The path passes a resting place that DFT didn't calculate, and that the potential, on a structure that it alone relaxed, puts within 0.24 eV of the lowest form. If DFT had it lower than that form, the barrier would be higher by the difference.", "In the potential, and before any correction for the cell's size, the limiting hop has a resting place on the way, 0.11 eV below the saddle.", "On the potential's interstitial and saddle, r²SCAN found forces of 0.13 eV/Å (rms). Relaxing them in r²SCAN moved atoms by up to 0.12 Å. That took 1 step for the interstitial and 2 steps for the saddle.", "Of 22 candidate hops, the potential has a finished band for 12. With no correction for the cell's size, it has the limiting hop's top at 0.35 eV. The lowest hops that this calculation left to the potential are one from form A to form B, in which 2 atoms move together, by 1.54 and 0.82 Å, with its top at 0.33 eV; one from form A to form C, of 1.23 Å in the ac plane, at 0.39 eV; one from form B to form B, in which 2 atoms move together, by 2.14 and 1.98 Å, at 0.41 eV. Those with no finished band include one from form A to form C, in which 3 atoms move, by 1.94, 1.54 and 1.35 Å, whose roughly relaxed middle lies at 0.39 eV.", "By the potential alone, on structures that it relaxed and with its size corrections, joining hops into one network in the bc plane takes 0.02 eV more than its own easiest path.", "Joining hops into one network in all three directions takes 0.41 eV, by a calculation that rests partly on structures which only the potential relaxed.", "In the supercell the potential has 0.35 eV for the saddle that limits its own easiest path, and on the same structures, with no atom moved, a second potential, PET-OMat, has 0.31 eV.", "The remaining notes are on the crystal's structure and ground state.", "Learned potentials relaxed some other structures of this formula and put them higher, and DFT didn't calculate them, so one may still be lower."]}, "run_times": {"this_property": ["The learned potential PET-MAD, relaxations and nudged elastic bands for an interstitial's hops, then single points of the smaller cell in PET-OMat (49 atoms, at least 12 paths, minima and saddles relaxed again with 289 atoms): 9.1 min on 16 vCPUs (AMD EPYC).", "The learned potential PET-MAD, finite-difference Hessian to precondition DFT's steps, 3 runs (49 atoms): 27 to 29 s each on 4 vCPUs (AMD EPYC), summing to 83 s.", "r²SCAN single point, 7 runs (49 atoms, 72 k-points): 81 s to 2.0 min each on 16 vCPUs (AMD EPYC), summing to 11 min.", "Together these used 5.6 vCPU-hours."]}}